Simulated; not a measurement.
{"formula": "Pd2F5", "space_group": "C2/c", "property": "lattice thermal conductivity", "of": {"temperature_K": 300}, "method": {"name": "harmonic phonons by finite displacements in r²SCAN", "program": "Our DFT code for the forces and phonopy 4.13 for the interpolation, with our own scripts for the force constants and sums", "known_error": "In our tests of r²SCAN, 11 of 136 crystals with a measured structure had an imaginary mode, and in 7 crystals whose lowest mode was at 20i to 73i cm⁻¹, VASP's lay within 9 cm⁻¹ of it."}, "notes": ["The electrons are smeared by 0.15 eV, which weakens any anomaly that comes from the Fermi surface.", "The k-points can move a metal's low modes far: in our tests a denser mesh raised one by half in one metal, and made a large imaginary one real in another.", "The spectrum is that of this magnetic state, and weak moments that the real metal lacks could hide an instability.", "The remaining notes are on the crystal's structure and ground state.", "Without a U, r²SCAN can turn an insulating oxide or halide with moments into a metal.", "r²SCAN can give a metal moments that are too large, or that the real one lacks, and can choose the wrong order."], "caution": "Some of these results are doubtful; see the notes after them.", "structure": {"cell": {"a": 12.993, "b": 4.878, "c": 5.97, "beta": 102.28}, "sites": [["Pd", "8f", 0.1436, 0.2428, 0.2883], ["F", "4e", 0, 0.4136, 0.25], ["F", "8f", 0.1017, 0.0827, 0.9538], ["F", "8f", 0.2033, 0.4178, 0.64]], "relaxed_in": "r²SCAN", "starting_structure": "a calculated one from the Alexandria database"}, "values": {"conductivity_W_per_m_K": null}, "ground_state": {"method": "r²SCAN", "program": "our DFT code", "energy_above_hull_meV_per_atom": 53, "magnetic_order": "antiferromagnetic"}, "notes_on_the_results": {"notes": ["No conductivity was calculated, since the Boltzmann equation needs every phonon to be real.", "The imaginary modes weren't calculated again with more k-points, although too few can make one where the bands are steep.", "There are imaginary modes at 3 of the 6 wavevectors that were calculated. The lowest calculated mode is 401i cm⁻¹ at Γ. It has 100% of its kinetic energy on F. F moves furthest. So in r²SCAN the crystal would distort at 0 K, but that functional can invent such a mode in a magnetic metal. In our test it gave a stable ferromagnet (hcp Co) a mode of about 250i cm⁻¹ in two codes, where PBEsol has a real one at 266 cm⁻¹.", "The remaining notes are on the crystal's structure and ground state.", "Against the structure on which the magnetic orders were first compared, the lowest one's relaxation strains the crystal by up to 3.4% and shifts atoms by up to 0.04 Å."]}, "run_times": {"this_property": ["Our DFT code, r²SCAN single point, 102 runs (spin-polarised): from 24 s (14 atoms, 256 k-points) to 82 s (28 atoms, 128 k-points) on 16 vCPUs (AMD EPYC), summing to 92 min.", "phonopy, phonon spectrum and thermal properties from given force constants (14 atoms): 3 s on 4 vCPUs (AMD EPYC).", "phonopy, phonon density of states from given force constants (14 atoms): 2 s on 4 vCPUs (AMD EPYC).", "Together these used 24 vCPU-hours."]}}